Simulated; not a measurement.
{"material": "amorphous Sn₃₁Zn₃₀In₂₆Ga₁₃ oxide", "family": "amorphous oxide semiconductors", "design": {"base": "Zn", "second": "Ga", "second_percent": 13, "third": "Sn", "third_percent": 31, "fourth": "In", "fourth_percent": 26}, "nominal_atomic_percent": {"Ga": 5.19, "In": 10.38, "O": 60.08, "Sn": 12.38, "Zn": 11.98}, "method": "One cell of this glass, which learned potentials quenched from the melt and DFT then relaxed. One cell's values scatter about the glass's. Springs kept the hot anions from pairing. So fast a quench leaves more disorder than a real glass has, and the composition may really crystallise or unmix. VASP then calculated the cells in r²SCAN+rVV10 at one k-point, without spin. A cell counts as relaxed if no force is over 0.15 eV/Å. A learned potential proposes how the ions follow a strain or a field, and directions in which it slides are pinned. That can leave one cell's modulus a fifth too high. The moduli are Voigt's averages, an upper bound. Neighbours are counted within 1.32 times the cation's usual distance to its three nearest anions, and their means are over the cations. The mean bond length averages each kind of bond's median. The formation energy is from the elements' crystals and molecules, whose runs had their own cutoff and k-meshes, with no correction. The electrons' responses are plain r²SCAN's. The spectrum is of independent electrons on a finer mesh, with the empty bands raised by HSE06's shift. Tauc's line is fitted where α is 30,000 to 200,000 per cm, and no gap is given where it ends well below the cells' lowest transitions. The index is at 633 nm, from ε∞ in a finite field, with that spectrum's dispersion.", "check_against_measurements": {"summary": "Against measurements on dense films and bulk glasses of oxides and oxynitrides, this method's mean error, and its root-mean-square error in a change, were: density 1% low and 5% (45 cases); Young's modulus 18% low and 21% (29 cases); index 1% high and 3% (34 cases); dielectric constant κ 3% low and 37% (76 cases); Tauc gap 13% low and 23% (31 cases, and 1 with no value). Over amorphous materials of all sorts, they were 1% high and 2% for 50 bond lengths, and 1% high and 13% for 53 coordination numbers. No formation energy or thermal conductivity was compared.", "properties": {"density": {"bar": "met", "least_change_taken_as_resolved": "12%"}, "Young's modulus": {"bar": "missed, with an error in a change of 21% (23% among films), against a bar of 11% and 64% for predicting no change", "least_change_taken_as_resolved": "26%"}, "refractive index": {"bar": "missed, with an error in a change of 4.1% among films, against a bar of 3.5% and 19% for predicting no change", "least_change_taken_as_resolved": "7%"}, "dielectric constant κ": {"bar": "missed, with an error in a change of 37% (45% among films), against a bar of 15% and 90% for predicting no change", "least_change_taken_as_resolved": "57%"}, "mean bond length": {"bar": "missed, with an error in a change of 2.7% among films, against a bar of 2% and 22% for predicting no change", "least_change_taken_as_resolved": "4%"}, "mean coordination number": {"bar": "missed, with an error in a change of 13% (15% among films), against a bar of 10% and 69% for predicting no change", "least_change_taken_as_resolved": "17%"}}}, "atoms_in_the_cell": {"Ga": 5, "In": 11, "O": 60, "Sn": 12, "Zn": 12}, "density_g_per_cm3": 6.159, "youngs_modulus_gpa": 100.143, "mean_coordination": 5.175, "mean_bond_length_angstrom": 2.063, "formation_energy_ev_per_atom": -1.738, "bulk_modulus_gpa": 95.262, "shear_modulus_gpa": 37.796, "failures": [], "structure_from_the_learned_potential": {"cubic_cell_side_angstrom": 10.888, "positions_angstrom": {"Ga": [[0.441, 4.174, 10.6], [0.921, 1.02, 2.207], [5.391, 7.228, 6.425], [9.308, 9.74, 2.921], [8.226, 6.824, 2.315]], "In": [[7.486, 10.528, 6.477], [9.233, 1.943, 0.119], [10.328, 0.774, 5.105], [5.965, 3.208, 1.123], [4.696, 1.578, 6.465], [7.62, 4.409, 5.734], [7.032, 5.105, 8.982], [7.083, 1.562, 3.869], [10.474, 6.746, 4.627], [6.672, 2.169, 8.967], [1.408, 3.653, 5.206]], "O": [[6.342, 9.435, 10.158], [8.526, 10.822, 4.27], [0.453, 8.368, 10.795], [5.248, 3.828, 8.366], [6.073, 3.087, 5.332], [7.34, 3.59, 10.448], [1.935, 3.048, 10.568], [10.304, 2.914, 9.484], [6.729, 5.968, 7.083], [7.878, 0.802, 10.025], [5.865, 6.272, 10.324], [10.462, 7.173, 6.746], [8.589, 2.967, 4.431], [8.351, 9.683, 1.383], [6.741, 8.474, 6.068], [6.534, 7.457, 1.717], [2.803, 10.39, 9.209], [3.454, 3.063, 5.507], [0.031, 4.415, 6.838], [1.179, 5.29, 1.066], [10.233, 3.379, 1.158], [1.68, 7.956, 8.061], [4.187, 4.42, 0.514], [2.973, 4.778, 3.436], [8.408, 5.117, 2.766], [7.486, 1.631, 1.716], [3.27, 10.178, 3.556], [4.759, 7.739, 8.076], [4.922, 1.928, 10.437], [0.162, 2.196, 3.666], [5.023, 10.618, 1.37], [8.792, 6.913, 0.549], [3.913, 8.098, 5.575], [8.075, 3.64, 7.708], [3.983, 7.384, 2.807], [0.155, 10.456, 3.22], [8.992, 9.287, 7.192], [2.389, 10.412, 0.998], [3.171, 2.106, 8.036], [10.836, 0.632, 0.654], [3.528, 7.385, 0.278], [1.372, 7.674, 4.095], [8.293, 7.017, 8.944], [2.936, 5.182, 8.592], [5.756, 4.843, 2.573], [5.186, 2.28, 2.934], [0.751, 1.989, 6.503], [2.416, 2.056, 2.298], [5.874, 0.289, 5.047], [8.552, 6.178, 5.305], [6.148, 0.749, 7.661], [0.234, 4.894, 4.002], [0.18, 5.65, 9.424], [9.036, 1.266, 6.701], [4.771, 5.639, 5.347], [0.829, 10.271, 5.994], [3.47, 10.685, 6.557], [0.294, 10.788, 8.636], [2.202, 5.593, 6.014], [9.308, 7.945, 3.329]], "Sn": [[4.697, 3.93, 4.069], [4.88, 6.25, 1.392], [6.899, 10.782, 0.663], [1.092, 6.044, 7.676], [3.604, 3.386, 9.593], [8.315, 7.427, 6.897], [3.053, 6.641, 4.433], [7.2, 7.785, 10.629], [1.056, 10.208, 10.411], [9.965, 2.816, 7.571], [9.807, 3.791, 3.043], [1.88, 0.594, 7.532]], "Zn": [[10.05, 7.134, 10.043], [3.873, 0.873, 2.61], [0.062, 9.076, 7.388], [3.344, 8.959, 7.711], [1.644, 6.992, 0.52], [3.94, 4.636, 6.914], [3.954, 0.196, 10.599], [1.612, 9.577, 4.341], [3.976, 6.711, 9.408], [4.53, 9.804, 4.962], [2.437, 3.897, 1.634], [3.6, 9.082, 1.878]]}}, "structure_relaxed_by_dft": {"cubic_cell_side_angstrom": 10.883, "positions_angstrom": {"Ga": [[0.444, 4.155, 10.592], [0.954, 0.985, 2.183], [5.395, 7.228, 6.417], [9.3, 9.727, 2.899], [8.199, 6.787, 2.341]], "In": [[7.491, 10.528, 6.449], [9.216, 1.939, 0.122], [10.334, 0.772, 5.094], [5.969, 3.221, 1.122], [4.697, 1.577, 6.451], [7.639, 4.407, 5.727], [7.036, 5.116, 8.986], [7.092, 1.566, 3.863], [10.466, 6.746, 4.631], [6.672, 2.177, 8.95], [1.416, 3.643, 5.188]], "O": [[6.318, 9.42, 10.155], [8.52, 10.811, 4.259], [0.434, 8.359, 10.791], [5.248, 3.836, 8.359], [6.087, 3.093, 5.328], [7.342, 3.594, 10.445], [1.936, 3.014, 10.546], [10.298, 2.892, 9.476], [6.736, 5.971, 7.088], [7.861, 0.798, 10.008], [5.865, 6.281, 10.329], [10.457, 7.161, 6.755], [8.614, 2.942, 4.448], [8.333, 9.671, 1.352], [6.74, 8.482, 6.049], [6.517, 7.461, 1.741], [2.788, 10.392, 9.216], [3.463, 3.06, 5.499], [0.024, 4.417, 6.826], [1.19, 5.276, 1.066], [10.225, 3.377, 1.157], [1.691, 7.943, 8.065], [4.177, 4.426, 0.512], [2.969, 4.772, 3.444], [8.377, 5.068, 2.794], [7.492, 1.629, 1.714], [3.27, 10.178, 3.554], [4.762, 7.742, 8.071], [4.93, 1.933, 10.436], [0.19, 2.192, 3.663], [5.01, 10.609, 1.373], [8.777, 6.867, 0.568], [3.902, 8.095, 5.571], [8.077, 3.643, 7.708], [3.953, 7.372, 2.801], [0.155, 10.437, 3.221], [8.992, 9.293, 7.179], [2.349, 10.426, 1.015], [3.177, 2.111, 8.033], [10.804, 0.62, 0.652], [3.516, 7.412, 0.277], [1.365, 7.668, 4.105], [8.294, 7.045, 8.949], [2.93, 5.181, 8.597], [5.744, 4.857, 2.566], [5.196, 2.296, 2.93], [0.764, 1.994, 6.502], [2.433, 2.057, 2.3], [5.867, 0.296, 5.024], [8.542, 6.192, 5.294], [6.161, 0.757, 7.636], [0.233, 4.896, 4.001], [0.178, 5.633, 9.42], [9.038, 1.258, 6.693], [4.777, 5.642, 5.339], [0.837, 10.268, 5.999], [3.471, 10.685, 6.553], [0.284, 10.79, 8.626], [2.203, 5.583, 6.015], [9.296, 7.933, 3.327]], "Sn": [[4.706, 3.937, 4.068], [4.867, 6.258, 1.38], [6.877, 10.784, 0.649], [1.093, 6.035, 7.678], [3.605, 3.393, 9.588], [8.312, 7.433, 6.898], [3.043, 6.634, 4.433], [7.207, 7.793, 10.655], [1.032, 10.198, 10.399], [9.963, 2.813, 7.561], [9.817, 3.771, 3.045], [1.881, 0.601, 7.535]], "Zn": [[10.035, 7.118, 10.043], [3.896, 0.88, 2.632], [0.068, 9.067, 7.387], [3.343, 8.959, 7.682], [1.632, 6.986, 0.52], [3.947, 4.637, 6.916], [3.919, 0.228, 10.614], [1.62, 9.569, 4.347], [3.96, 6.724, 9.4], [4.537, 9.791, 4.951], [2.439, 3.888, 1.639], [3.585, 9.079, 1.87]]}}, "run_times": ["melt and quench on the learned potential PET-MAD-S 1.6 (with VASP's single points, to correct its pressure), 6 runs (98 to 103 atoms): 1,847 to 4,474 s each on 16 vCPUs (AMD EPYC, Intel Xeon).", "r²SCAN+rVV10 relaxation in VASP, 6 runs (98 to 103 atoms): 546 to 1,617 s each on 16 vCPUs (AMD EPYC, Intel Xeon).", "r²SCAN response to a field in VASP, 4 runs (98 to 103 atoms): 1,301 to 3,230 s each on 16 vCPUs (AMD EPYC, Intel Xeon).", "r²SCAN+rVV10 force constants in VASP, 4 runs (98 to 103 atoms): 1,523 to 2,850 s each on 16 vCPUs (AMD EPYC, Intel Xeon).", "r²SCAN+rVV10 elastic constants in VASP, 6 runs (98 to 103 atoms): 2,227 to 4,314 s each on 16 vCPUs (AMD EPYC, Intel Xeon).", "HSE06 levels in VASP, 4 runs (98 to 103 atoms): 203 to 432 s each on 16 vCPUs (AMD EPYC, Intel Xeon).", "r²SCAN optical spectrum in VASP, 4 runs (98 to 103 atoms): 1,168 to 3,528 s each on 16 vCPUs (AMD EPYC, Intel Xeon)."]}